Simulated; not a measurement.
{"formula": "SbS2", "space_group": "C2/m", "property": "band gap", "method": {"name": "HSE06, without phonons or spin–orbit coupling, but for the values that name the coupling", "program": "dft", "known_error": "In our tests on 150 semiconductors to which it gave 1 to 4 eV, HSE06 missed the measured gap by 0.3 eV on average, and was up to about 1 eV too narrow in ionic ones."}, "notes": ["HSE06's band edges were sought on its k-mesh, at points where the ground state's bands lie at or near their edges, and where its own levels pointed to a narrower gap. So a place that symmetry doesn't fix is usually taken from those bands, and is only rough.", "The change that spin–orbit coupling makes to the gap is from HSE06 made self-consistent with it.", "Coordinates of k are in the reciprocal axes of the conventional cell."], "structure": {"cell": {"a": 15.302, "b": 3.91, "c": 11.586, "beta": 124.03}, "sites": [["Sb", "4i", 0.1174, 0, 0.4148], ["Sb", "4i", 0.1868, 0, 0.0783], ["S", "4i", 0.168, 0, 0.8527], ["S", "4i", 0.2874, 0, 0.6442], ["S", "4i", 0.4187, 0, 0.4486], ["S", "4i", 0.4686, 0, 0.0597]], "relaxed_in": "r²SCAN+rVV10", "starting_structure": "a calculated one from the Open Quantum Materials Database"}, "values": {"band_gap_eV": 1.72, "gap_type": "indirect", "valence_top_at": "near k = (0.99, 0.26, −0.49)", "conduction_bottom_at": "zone-boundary point k = (1, 0, 0)", "least_direct_gap_eV": 2.08, "least_direct_gap_at": "near k = (0.89, 0.24, −0.46)", "band_gap_with_spin_orbit_eV": 1.69, "least_direct_gap_with_spin_orbit_eV": 2.01}, "ground_state": {"method": "r²SCAN+rVV10", "program": "dft", "energy_above_hull_meV_per_atom": 7, "band_gap_eV": 1.3, "band_gap_with_spin_orbit_eV": 1.27, "magnetic_order": "none"}, "run_times": {"this_property": ["HSE06 single point with band energies, 2 runs (12 atoms): 15 s (24 k-points, bands at 2 k-points) and 24 s (54 k-points, bands at 6 k-points) on 16 vCPUs (AMD EPYC).", "HSE06+SOC single point with band energies (12 atoms, 24 k-points, bands at 2 k-points): 2.1 min on 16 vCPUs (AMD EPYC).", "Together these used 45 vCPU-minutes."]}}